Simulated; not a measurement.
{"fragment": "Ti(CH3)Cl2", "formula": "TiCH3Cl2", "face": "Al₃Ti(110)", "about": "Part of a network of reactions for the thermal atomic layer deposition of Al3Ti on itself. The slab was cut from the crystal at rev-vdW-DF2's lattice (a = 3.833, c = 8.610 Å), and is 8.1 Å thick, with its lowest 57% of atoms held and Al outermost. In rev-vdW-DF2 it had the lowest surface energy of 23 endings of 9 low-index faces that aren't polar, each in its smallest cell, at chemical potentials midway between those of the film's equilibria with its two neighbouring solids. In rev-vdW-DF2's tests of this slab with Cl, CO and an adatom, a finer k-mesh than the energies' moved an energy of adsorption by up to 0.03 eV (1.9%), a wider cell (where the site was the same) by 0.007 eV (0.5%), and more held layers by 0.07 eV (4.5%), where the percentages are of those energies' mean size.", "method": "Plane-wave PAW DFT. rev-vdW-DF2 made the structures and vibrations, from starts that learned potentials proposed, and r²SCAN+rVV10, optB88-vdW and RPBE are single points on those structures. optB88-vdW is close kin to rev-vdW-DF2, so their agreement shows little, and RPBE has no dispersion, so it binds large fragments too weakly. A star marks what is adsorbed. Each fragment is alone in its cell on a clean face, where a film that grows is crowded and rough. Energies are electronic, with no zero-point energy unless they say so. The slab is Al66Ti18, with its lowest 48 atoms held, in a cell of 1.40 nm² by 25 Å, with a dipole correction. Its k-mesh is 2×2 shifted for structures and 3×3 shifted for energies, which are extrapolated from a Gaussian smearing of 0.2 eV. Each energy had a search for lower electronic states. rev-vdW-DF2's also tested for a magnet, and the other methods have spin only where it found one. Free molecules and solids were relaxed in rev-vdW-DF2 too, in cells and meshes of their own, and each method has one cutoff for them and the slab. Atoms count as bonded within 1.22 times the sum of their covalent radii plus 0.1 Å, and hollows of different stacking aren't told apart. Wavenumbers are with the slab held still, so by the reduced mass the stretch of a bond to one of its atoms is too low, by up to about half where that atom is much the lighter.", "search": "The learned potential PET-MAD relaxed 112 starts, which were made by docking it at random sites. It then tried 64 changes to the lowest. Another learned potential relaxed 144 more starts. DFT relaxed 5 of the proposed structures.", "known_errors": ["Against 9 binding energies of H, O and small molecules on Ru, Rh and Ir, derived from measurements, the mean absolute error was 0.33 eV (29% of the mean size) in rev-vdW-DF2, 0.49 (43%) in r²SCAN+rVV10, 0.33 (29%) in optB88-vdW and 0.29 (25%) in RPBE. In rev-vdW-DF2, all of them were too strong. RPBE's error is mostly that of NH₃ and two alkanes, which it binds too weakly or not at all. In rev-vdW-DF2, 7 differences between them of over 0.2 eV (0.61 on average) were 25% off, and 100% had the right sign. So rev-vdW-DF2 missed our pass mark (0.2 eV and 25%, with differences under 50% off and 85% right in sign). Trends between faces are barely tested. No measured case had a halogen, a precursor or a large ligand, or was on Mo or a compound.", "In all 26 whole reactions that were checked against tabulated enthalpies (of metal halides, carbonyls and RuO₄), all four methods put the way from the gaseous precursor to the film too far uphill, by a mean 1.6 to 1.9 eV a molecule (47% to 57% of the mean size). Their spread doesn't show this error, and how it's shared among the steps is unknown.", "A random 75 early fragments were searched again, about three times as hard and from another seed. In rev-vdW-DF2 that found a state over 0.1 eV lower (3% of a mean formation energy) in 6 of them, by at most 0.8 eV. The larger ones among them had had about 50 to 65 starts on PET-MAD, where later ones have 112."], "formation_energy_eV": {"reaction": "Ti(solid) + CH4(g) + 2 HCl(g) → Ti(CH3)Cl2* + 1.5 H2(g)", "rev-vdW-DF2": -3.36, "r²SCAN+rVV10": -3.73, "optB88-vdW": -3.53, "RPBE": -2.38, "range": "1.35 eV, 42% of their mean size (0.37 eV without RPBE)", "signs": "agree"}, "in_rev-vdW-DF2": {"bonded": "Ti to 4 Al and 1 Ti; C to 1 Al; Cl to 1 Al (×2)", "bonds_to_the_slab_Å": {"Ti1–Ti(s)": [2.64], "Ti1–Al(s)": [2.74, 2.86, 2.89, 2.94], "C2–Al(s)": [2.15], "Cl6–Al(s)": [2.4], "Cl7–Al(s)": [2.5]}, "own_bonds_Å": {"Ti1–C2": 2.31, "C2–H3": 1.11, "C2–H4": 1.12, "C2–H5": 1.1, "Ti1–Cl6": 2.45, "Ti1–Cl7": 2.36}, "bader_charge_e": -1.08, "bader_charges_e": {"Ti1": 1.12, "C2": -0.72, "H3": 0.03, "H4": -0.03, "H5": 0.03, "Cl6": -0.77, "Cl7": -0.74}, "work_function_eV": {"clean": 4.3, "with_it": 4.36}, "d_band_centre_of_the_bonded_atoms_when_clean_eV": 1.23, "moment_of_the_cell_μB": 0.63, "largest_move_of_a_slab_atom_Å": 0.14, "poses_and_their_eV_above_it_on_the_structures_mesh": [["Ti to 4 Al and 1 Ti; C to 1 Al; Cl to 1 Al (×2)", 0.0], ["Ti to 4 Al and 1 Ti; C to 1 Al; Cl to 1 Al (×2)", 0.07], ["Ti to 4 Al and 1 Ti; C to 1 Al; Cl to 1 Al (×2)", 0.11]], "structure_Å": "Ti1 0.00 0.00 1.34; C2 1.19 -1.75 2.26; H3 1.20 -2.85 2.36; H4 0.35 -1.45 2.93; H5 2.13 -1.37 2.69; Cl6 1.63 1.52 2.36; Cl7 -1.77 1.22 2.33; Ti(s) -0.05 0.09 -1.30; Al(s) 1.34 2.24 0.09; Al(s) -1.45 -2.08 0.02; Al(s) -1.45 2.21 0.06; Al(s) 1.31 -2.08 0.14"}, "doubts": ["Some of these results are doubtful; see the notes after them."], "notes_on_the_results": {"doubts": ["It has a moment in r²SCAN+rVV10 that differs from rev-vdW-DF2's by over 2 μB, so that energy may include the slab's own magnetism."]}, "run_times": ["a search for a fragment's poses with the learned potential PET-MAD (91 atoms): 384 s on 16 vCPUs (AMD EPYC).", "relaxations with a learned potential, and not DFT (91 atoms): 23 s on one shared H100.", "rev-vdW-DF2 relaxation of a slab, 6 runs (84 to 91 atoms): 22 to 394 s each on 16 vCPUs (AMD EPYC, Intel Xeon).", "rev-vdW-DF2 single point on a slab, with a search for lower electronic states, 3 runs (84 to 91 atoms): 16 to 228 s each on 16 vCPUs (AMD EPYC).", "r²SCAN+rVV10 single point on a slab, with a search for lower electronic states, 2 runs (84 to 91 atoms): 87 to 1,395 s each on 16 vCPUs (AMD EPYC, Intel Xeon).", "optB88-vdW single point on a slab, with a search for lower electronic states, 2 runs (84 to 91 atoms): 23 to 192 s each on 16 vCPUs (AMD EPYC).", "RPBE single point on a slab, with a search for lower electronic states, 2 runs (84 to 91 atoms): 21 to 249 s each on 16 vCPUs (AMD EPYC).", "rev-vdW-DF2 force constants of an adsorbate by finite differences in the DFT code, 2 runs (91 atoms): 540 to 726 s each on 16 vCPUs (AMD EPYC)."]}